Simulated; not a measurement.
{"formula": "SnNb2O6", "space_group": "C2/c", "property": "quasiparticle band gap", "method": {"name": "G₀W₀ from r²SCAN, without phonons or spin–orbit coupling, but for the values that name the coupling", "program": "dft", "known_error": "In our tests on 47 oxides of early transition metals, G₀W₀ from r²SCAN was nearly always too wide: by 0.3 eV on average against ten band gaps, and by 1.2 against 37 edges of absorption. With Ti, V or Cr that is probably partly because our basis is incomplete."}, "notes": ["For the gap with spin–orbit coupling, each band edge is moved as the coupling moves it in r²SCAN.", "Excitons absorb light below this gap: by some tens of meV in a covalent semiconductor, by up to several tenths of an eV in an oxide, and by 1 to 4 eV where molecular ions or separate groups, such as NO₂⁻ or VO₄³⁻, hold them.", "The DFT code gives the quasiparticle levels, and our own scripts extrapolate them in plane waves and k-points and interpolate them onto a denser mesh of k-points.", "Coordinates of k are in the reciprocal axes of the conventional cell."], "values": {"band_gap_eV": 3.07, "gap_type": "indirect", "valence_top_at": "zone-boundary point k = (1, 0, 0)", "conduction_bottom_at": "near k = (0.98, 0.27, −0.14)", "least_direct_gap_eV": 3.2, "least_direct_gap_at": "near k = (1, 0.19, −0.08)", "numerical_error_eV": 0.06, "quasiparticle_weight_at_valence_top": 0.78, "quasiparticle_weight_at_conduction_bottom": 0.77, "gap_between_the_same_states_in_r²SCAN_eV": 1.93, "gap_between_the_same_states_with_bare_exchange_eV": 9.5, "band_gap_with_spin_orbit_eV": 3.07, "least_direct_gap_with_spin_orbit_eV": 3.19}, "measured": ["Measured: band gap 2.4 eV.", "Measured: band gap 2.3 eV.", "Measured: optical gap 2.3 eV (powder, diffuse reflectance)."], "structure": {"cell": {"a": 17.168, "b": 4.892, "c": 5.586, "beta": 91.4}, "sites": [["Sn", "4e", 0, 0.2273, 0.25], ["Nb", "8f", 0.1699, 0.2407, 0.6749], ["O", "8f", 0.0729, 0.0804, 0.5931], ["O", "8f", 0.1435, 0.4605, 0.9267], ["O", "8f", 0.2192, 0.0607, 0.3508]], "relaxed_in": "r²SCAN", "starting_structure": "a measured one from the Crystallography Open Database"}, "ground_state": {"method": "r²SCAN", "program": "dft", "energy_above_hull_meV_per_atom": 0, "band_gap_eV": 1.93, "band_gap_with_spin_orbit_eV": 1.93, "magnetic_order": "none"}, "notes_on_the_results": {"notes": ["On 25 k-points, with the screening and the empty bands cut off at 100 eV, G₀W₀'s gap is an unconverged 3.10 eV. Extrapolating the mesh, from 15 and 25 points, changes that by +0.01 eV. Extrapolating the basis, by runs with harder PAW files and cutoffs of up to 260 eV on a coarser mesh, and by a remainder that is fitted to higher cutoffs in small cells, changes it by −0.04 eV. An edge lies between the mesh's points, where the correction is interpolated. The numerical error is about ±0.06 eV, mostly from the basis.", "Spin–orbit coupling changes r²SCAN's gap by under 0.02 eV."]}, "run_times": {"this_property": ["G₀W₀@r²SCAN quasiparticle energies with their ground state, 3 runs (18 atoms): from 25 s (2×2×2 k-mesh, 609 bands, 100 eV screening cutoff) to 49 s (2×2×2 k-mesh, 657 bands, 105 eV screening cutoff) on 4 vCPUs (AMD EPYC), summing to 1.8 min.", "G₀W₀@r²SCAN quasiparticle energies with their ground state, 2 runs (18 atoms): 14 s (25 k-points, 609 bands, 100 eV screening cutoff) and 33 s (2×2×2 k-mesh, 1,213 bands, 165 eV screening cutoff) on 16 vCPUs (AMD EPYC).", "G₀W₀@r²SCAN quasiparticle energies with their ground state (18 atoms, 2×2×2 k-mesh, 2,316 bands, 260 eV screening cutoff): 63 s on 60 vCPUs (AMD EPYC).", "r²SCAN single point with band energies, 2 runs (18 atoms, 36 k-points): 8 s (bands at 11 k-points) and 9 s (bands at 3 k-points) on 4 vCPUs (AMD EPYC).", "r²SCAN+SOC single point with band energies (18 atoms, 36 k-points, with a search for the band edges over many further k-points): 14 s on 16 vCPUs (AMD EPYC).", "Together these used 88 vCPU-minutes."]}}